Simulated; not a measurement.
{"formula": "MnScSe3", "space_group": "R-3", "property": "electric field gradients and quadrupole couplings", "method": {"name": "r²SCAN", "program": "dft", "known_error": "In our tests on 74 crystals, none a known magnet or with a U, 83 quadrupole couplings lay typically 10% from the measured ones, but small ones can be far off, and in four salts with nearly degenerate d orbitals Fe's Mössbauer splittings were mostly 1.6 to 3 times too large."}, "notes": ["The gradients are for atoms at rest. Vzz is the tensor's principal value of largest size. A coupling is the size of eQVzz/h, for the isotope's tabulated quadrupole moment Q (Stone, IAEA, INDC(NDS)-0833, 2021).", "The gradients are those of the magnetic state, whose order, uneven filling of the orbitals or slight distortion can give a site a gradient or an asymmetry that the structure's symmetry forbids. Where it makes a site's atoms differ, the largest is given. An NQR line leaves out the hyperfine field of that order, which would split it.", "The remaining notes are on the crystal's structure and ground state.", "Without a U, r²SCAN can turn an insulating sulfide or selenide with moments into a metal, as r²SCAN did GaV₄S₈ in our tests, though most such metals had no gap in HSE06 either.", "r²SCAN can give a metal moments that are too large, or that the real one lacks, and can choose the wrong order."], "caution": "Some of these results are doubtful; see the notes after them.", "structure": {"cell": {"a": 6.615, "c": 17.918}, "sites": [["Mn", "6c", 0, 0, 0.1579], ["Sc", "6c", 0, 0, 0.3442], ["Se", "18f", 0.0146, 0.3583, 0.419]], "relaxed_in": "r²SCAN", "starting_structure": "a calculated one from the Alexandria database"}, "values": {"sites": {"Mn": {"Vzz_1e21_V_per_m2": 0.08, "asymmetry": 0.0, "isotope": "55Mn", "quadrupole_coupling_size_MHz": 0.666, "highest_NQR_line_MHz": 0.2}, "Sc": {"Vzz_1e21_V_per_m2": 0.1, "asymmetry": 0.0, "Vzz_axis": "along c", "isotope": "45Sc", "quadrupole_coupling_size_MHz": 0.538, "highest_NQR_line_MHz": 0.115}, "Se": {"Vzz_1e21_V_per_m2": -13.4, "asymmetry": 0.61}}}, "ground_state": {"method": "r²SCAN", "program": "dft", "energy_above_hull_meV_per_atom": 96, "magnetic_order": "ferromagnetic"}, "notes_on_the_results": {"notes": ["At Mn and Se, a coarser mesh of k-points may change the gradient by up to a quarter, or by 0.04 × 10²¹ V/m² where it is small.", "The remaining notes are on the crystal's structure and ground state.", "The Mn ions lie on a symmetry axis and, by a rough count from the net moment, may have their d level partly filled, and no run started from a Jahn–Teller distortion that alternates from ion to ion. So r²SCAN could have missed a gap that needs such a distortion, or an order of the orbitals or charges."]}, "run_times": {"this_property": ["r²SCAN single point with electric field gradients, 2 runs (10 atoms, spin-polarised): 78 s (10×10×10 k-mesh) and 2.1 min (2,000 k-points) on 16 vCPUs (AMD EPYC)."]}}